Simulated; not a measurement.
{"formula": "BaAg2CrS4", "space_group": "I222", "property": "band gap", "method": {"name": "HSE06, without phonons or spin–orbit coupling", "program": "dft", "known_error": "In our tests on 44 magnetic insulators of 3d metals, HSE06 missed the measured gap, mostly an edge of absorption, by 0.7 eV on average, and was usually too wide."}, "notes": ["The least direct gap is taken within one spin.", "HSE06's band edges were sought on its k-mesh, at points where the ground state's bands lie at or near their edges, and where its own levels pointed to a narrower gap. So a place that symmetry doesn't fix is usually taken from those bands, and is only rough.", "HSE06 can open a false gap in a magnetic chalcogenide, pnictide or intermetallic compound of V, Cr, Fe, Co or Ni that is really a metal, or make a real gap far too wide: in one of our tests three times the measured one.", "Coordinates of k are in the reciprocal axes of the conventional cell.", "The remaining notes are on the crystal's structure and ground state.", "r²SCAN can choose the wrong magnetic order, or give one to a crystal that really has none."], "caution": "The crystal's structure or ground state is in some doubt; see the notes after the results.", "structure": {"cell": {"a": 6.543, "b": 7.079, "c": 8.098}, "sites": [["Ag", "4i", 0, 0, 0.3138], ["Ba", "2b", 0.5, 0, 0], ["Cr", "2d", 0, 0.5, 0], ["S", "8k", 0.1844, 0.3134, 0.1577]], "relaxed_in": "r²SCAN", "starting_structure": "a calculated one from the Open Quantum Materials Database"}, "values": {"band_gap_eV": 0.61, "gap_type": "indirect", "valence_top_at": "zone-boundary point k = (0, 0, 1)", "conduction_bottom_at": "near k = (0, 0.25, 0)", "least_direct_gap_eV": 0.7, "least_direct_gap_at": "zone-boundary point k = (0, 0, 1)"}, "ground_state": {"method": "r²SCAN", "program": "dft", "energy_above_hull_meV_per_atom": 73, "band_gap_eV": 0.24, "magnetic_order": "ferromagnetic", "kind_of_order_is_decided_in_this_method": false}, "notes_on_the_results": {"notes": ["Both edges belong to the majority spin.", "The remaining notes are on the crystal's structure and ground state.", "The magnetic order is undecided, since the lowest states are too close to rank with confidence.", "Calculated moments can open a gap as narrow as this crystal's in one that is really a metal, as r²SCAN's do in TaSe₂, though a real gap may also be wider."]}, "run_times": {"this_property": ["HSE06 single point with band energies, 3 runs (8 atoms, 45 k-points, spin-polarised): from 35 s to 37 s (both of those: bands at 8 k-points) on 16 vCPUs (AMD EPYC), summing to 1.8 min.", "PBEsol+U single point, 4 runs (8 atoms, 16 k-points, spin-polarised): 7 to 8 s each on 4 vCPUs (AMD EPYC), summing to 31 s.", "PBEsol+U search for the lowest filling of the orbitals (8 atoms, 16 k-points, spin-polarised, light settings): 16 s on 4 vCPUs (AMD EPYC).", "Together these used 32 vCPU-minutes."]}}